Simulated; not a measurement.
{"formula": "MoP4", "space_group": "C2/c", "property": "surface energy and work function", "of": {"face": "(1 1 0)", "termination": "half a plane of P, with P at 0.58 Å beneath it as cut"}, "method": {"name": "r²SCAN on a slab", "program": "dft", "known_error": "In our r²SCAN tests, work functions were 0.2 eV too low on average and up to 0.7 (37 faces of 16 crystals), and five elements' mean surface energies within 21% of measurement; compounds' are untested."}, "notes": ["The surface stress is rough: in our test on one face of a metal, it went from 0.8 to 1.9 N/m with the mesh and the thickness.", "The cut leaves half of one plane on each side, and a face that ends in a whole plane can have very different values.", "The cut breaks 11.2 P–P (2.20 to 2.24 Å) and 2.8 Mo–P (2.46 Å) bonds per nm², for the two new faces together.", "The slab is bare and stoichiometric. A learned potential (PET-OMat) chose its cut and starting positions, from which r²SCAN relaxed it. A reconstruction may have been missed, and no other thickness was tried.", "The remaining notes are on the crystal's structure and ground state.", "The measured crystal that matches it was made under high pressure, and may be only metastable at normal pressure."], "values": {"surface_energy_J_per_m2": 1.34, "work_function_eV": 5.24, "tensile_surface_stress_averaged_over_directions_N_per_m": 1.6, "outer_atoms_move_out_from_slab_middle_A": {"P": {"least": -0.13, "greatest": -0.02}}}, "structure": {"cell": {"a": 5.324, "b": 11.167, "c": 5.861, "beta": 110.8}, "sites": [["Mo", "4e", 0, 0.0595, 0.25], ["P", "8f", 0.222, 0.2769, 0.811], ["P", "8f", 0.2207, 0.4064, 0.3164]], "relaxed_in": "r²SCAN", "starting_structure": "a measured one from the Crystallography Open Database", "slab": {"atoms": 60, "thickness_A": 13.6, "surface_cell": {"a": 5.86, "b": 12.37, "gamma": 81.2}}}, "ground_state": {"method": "r²SCAN", "program": "dft", "energy_above_hull_meV_per_atom": 0, "magnetic_order": "none"}, "notes_on_the_results": {"notes": ["Relaxing forms new P–P bonds of 2.42 Å in place of severed ones.", "Another cut of this face gives 1.35 J/m², as the mean of its two sides."]}, "run_times": {"this_property": ["The learned potential PET-OMat, first guess at the structure, which DFT may not use (10 atoms): 13 s on 4 vCPUs (AMD EPYC).", "The learned potential PET-OMat, screening and relaxations of candidate slabs, 4 runs (at most 112 atoms): from 53 s (1 face) to 3.4 min (14 faces) on 16 vCPUs, summing to 6.9 min.", "r²SCAN relaxation in a fixed cell, 4 runs (cell with vacuum): from 31 s (30 atoms, 42 k-points, 6 steps) to 64 s (30 atoms, 42 k-points, 7 steps) on 16 vCPUs (AMD EPYC), summing to 3.2 min.", "r²SCAN single point, 8 runs: from 20 s (10 atoms, 1,188 k-points) to 50 s (60 atoms, 50 k-points, cell with vacuum) on 16 vCPUs (AMD EPYC), summing to 4.8 min.", "Together these used 4.0 vCPU-hours.", "These runs were for 4 cuts of its faces together."]}}